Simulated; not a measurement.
{"formula": "AgAu2F8", "space_group": "P-1", "property": "band gap and magnetic moments under pressure", "method": {"name": "r²SCAN+rVV10, from cells of slightly less and more volume with the shape and atoms relaxed, at 0 K", "program": "dft", "known_error": "In our tests of r²SCAN on nine mostly stiff crystals without moments, the gap's dE/d ln V was on average 1.0 eV from the measured one and its dE/dP 7 meV per GPa, though a soft crystal's error per GPa can be many times that, and those tests say nothing of a magnet's slopes."}, "notes": ["Its molecules, chains or layers are only weakly bound to one another, so the modulus, and any slope per GPa, is rough.", "The slopes leave out spin–orbit coupling, which can change them.", "The remaining notes are on the crystal's structure and ground state.", "Without a U, the gap in r²SCAN+rVV10 of a compound with moments on an open d shell can be several times too narrow.", "r²SCAN+rVV10 can choose the wrong magnetic order, or give one to a crystal that really has none."], "caution": "Some of these results are doubtful; see the notes after them.", "structure": {"cell": {"a": 5.117, "b": 5.577, "c": 6.064, "alpha": 65.61, "beta": 85.08, "gamma": 85.2}, "sites": [["Ag", "1a", 0, 0, 0], ["Au", "2i", 0.2513, 0.3012, 0.3692], ["F", "2i", 0.2605, 0.6488, 0.1025], ["F", "2i", 0.2367, 0.4384, 0.6122], ["F", "2i", 0.2361, -0.044, 0.6292], ["F", "2i", 0.2849, 0.1486, 0.1293]], "relaxed_in": "r²SCAN+rVV10", "starting_structure": "a calculated one from the Alexandria database"}, "values": {"gap_slope_with_pressure_meV_per_GPa": -53.5, "gap_slope_with_log_volume_eV": 1.86, "least_direct_gap_slope_with_log_volume_eV": null, "log_moment_slope_with_log_volume": 0.26, "hydrostatic_bulk_modulus_GPa": 34.8}, "ground_state": {"method": "r²SCAN+rVV10", "program": "dft", "energy_above_hull_meV_per_atom": 15, "band_gap_eV": 0.72, "band_gap_with_spin_orbit_eV": 0.64, "magnetic_order": "antiferromagnetic", "kind_of_order_is_decided_in_this_method": false}, "notes_on_the_results": {"notes": ["With 2% less and more volume (steps of 0.02 in ln V), and the shape and atoms relaxed, in the same magnetic order, the pressure changes by +0.74 and −0.65 GPa, which is a bulk modulus of 34.8 GPa. Each 1% of volume changes a by 0.46%, b by 0.18% and c by 0.49%, and the angles too.", "The r²SCAN+rVV10 gap changes by −40 meV when squeezed and by +35 meV when stretched, so dE/d ln V is 1.86 eV and dE/dP is −53.5 meV per GPa.", "The least direct gap changes by −39 meV when squeezed and by +28 meV when stretched. Those make no single slope. The squeezed side alone gives a dE/d ln V of 1.95 eV and the stretched side 1.41, and neither counts as a result.", "The integral of the spin density's size, which is 0.10 μB per atom, changes by −0.55% when squeezed and by +0.49% when stretched, so d ln m/d ln V is 0.26.", "The remaining notes are on the crystal's structure and ground state.", "The crystal's relaxation moved far from the starting structure.", "The crystal lies 15 meV per atom above another structure of this formula, a measured one (COD 1509209) in space group P2_1/c.", "The magnetic order is undecided, since the lowest states are too close to rank with confidence.", "The gap depends on the order: in r²SCAN+rVV10 and on the same k-points, another state, with a net moment of 1.0 μB per formula unit, has a gap that is 0.07 eV narrower."]}, "run_times": {"this_property": ["r²SCAN+rVV10 relaxation in a fixed cell, 11 runs (22 atoms, 140 k-points, spin-polarised): from 36 s (3 steps) to 66 s (5 steps) on 16 vCPUs (AMD EPYC), summing to 9.2 min.", "r²SCAN+rVV10 single point with band energies, 3 runs (22 atoms, 140 k-points, bands at 94 k-points, spin-polarised): 34 to 37 s each on 16 vCPUs (AMD EPYC), summing to 1.8 min.", "Together these used 2.9 vCPU-hours."]}}